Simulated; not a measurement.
{"reaction": "P(NMe2)3 → P(NMe2)2 + NMe2", "what": "Loss of NMe2 from tris(dimethylamino)phosphine as a radical, in the gas", "ligands": {"NMe2": "dimethylamido"}, "about": "Each species is calculated as one uncharged molecule in vacuum, in its lowest form found, whatever its form in a real solid, liquid or vapour. Molecules are chosen to fill series, and some have never been made.", "series": ["Loss of NMe2 from M(NMe2)3 as a radical, in the gas", "Loss of X from PX3 as a radical, in the gas", "Loss of NMe2 from P(NMe2)Z2 as a radical, in the gas", "Loss of NMe2 from P(NMe2)ₙ as a radical, in the gas"], "method": {"program": "The DFT code, in Gaussian basis sets, with all electrons and scalar relativity (X2C).", "structures": "Shapes, conformers and spins were searched with the learned potential OrbMol-v2. The lowest few of each spin were then relaxed in PBE0-D3(BJ), which also gave the harmonic vibrations. That used x2c-TZVPPall on C and H, and the energies' basis on other atoms.", "energies": "Single points on those structures, each with a search for lower electronic states, in x2c-TZVPPall (quadruple zeta from K on) with added diffuse functions, and with no counterpoise correction. Open shells are unrestricted, and so is a singlet where that lowers it. Each species has the spin that is lowest in ωB97M-V, which is the main method. ωB97M(2) is a double hybrid.", "CCSD(T)": "On restricted Hartree–Fock orbitals, in x2c-TZVPPall, plus MP2's change on going to x2c-QZVPPall with added diffuse functions. Hf to Hg instead have cc-pwCVTZ-PP and cc-pwCVQZ-PP, with core potentials. The valence is correlated, with any shells just under it, and the rest is frozen. It isn't extrapolated to a complete basis.", "thermal_terms": "An ideal gas at 1 bar, of rigid rotors with PBE0-D3(BJ)'s unscaled harmonic vibrations. The entropy of modes under about 100 cm⁻¹ is damped by Grimme's formula. Only one conformer counts, so entropies and free energies of floppy molecules are rough. All the methods share these terms, and the spin–orbit shift.", "charges_and_bond_orders": "Intrinsic charges and spin populations come from the DFT code's own form of intrinsic atomic orbitals, and bond orders are Wiberg–Mayer indices in similar orbitals.", "spin_orbit_coupling": "Only degenerate radicals' first-order lowering is counted, from their PBE0 orbitals, or for a free atom from the DFT code's built-in PBE atom."}, "check_against_measurements": "This reaction counts as unchecked, as the check had too few cases like it. On 36 measured main-group bond enthalpies (nearly all to H, halogens or alkyls, and none of them to Ga or In), ωB97M-V is off by a mean of 10 kJ/mol (3.1%), and passes the marks that were set beforehand.", "check_of_the_search": "Of 139 random reactions that were searched again, with 2.5 times the effort and other random starts, 0 of 263 species and 2 of 32 saddles came out over 4 kJ/mol lower. The largest fall in a barrier was 41 kJ/mol (13%). The reaction enthalpies moved by a mean of 0.1 kJ/mol (0.04%). That leaves out 1 whose repeat hadn't ended.", "products_less_reactants": {"enthalpy_at_298_K_kJ_per_mol": {"ωB97M-V": 292.7, "PBE0-D3(BJ)": 274.0, "r²SCAN-D4": 256.3, "ωB97M(2)": 297.7, "CCSD(T)": 293.7}, "agreement": "The 5 values agree on its sign. They span 41 kJ/mol, or 14% of ωB97M-V's.", "its_parts_kJ_per_mol": {"ωB97M-V electronic energy": 307.3, "spin–orbit shift": 0.0, "PBE0-D3(BJ) zero-point energy": -19.0, "heating to 298 K": 4.4}, "PBE0-D3(BJ)_entropy_at_298_K_J_per_mol_K": 212, "ωB97M-V_Gibbs_energy_at_1_bar_kJ_per_mol": {"298 K": 229, "500 K": 186, "700 K": 144}, "D3(BJ)_dispersion's_part_of_PBE0's_value_kJ_per_mol": 21.7}, "the_broken_bond_in_PBE0-D3(BJ)": {"ligand": "NMe2", "distances_Å": {"P–N": 1.734}, "bond_order": 0.83, "relaxed_force_constant_N_per_m": 336, "ligand's_intrinsic_charge_e": -0.31, "ligand's_Bader_charge_e": -0.68, "electronic_energy_to_part_the_unrelaxed_fragments_kJ_per_mol": 320, "their_relaxation_afterwards_kJ_per_mol": {"the rest": -30, "the ligand": -2}}, "ceilings_on_the_rate": {"method": "A rough ceiling, as no path was searched: the equilibrium constant, times the rate at which the two products would rejoin if every collision of hard spheres 5 Å across did so, and at most kT/h. A barrier to rejoining, a change of spin or the need to line up makes the real rate lower, perhaps by powers of ten. It's the forward rate alone, in the high-pressure limit, so a small molecule at a reactor's pressure can be far slower, and a surface far faster. The rates aren't checked against measurements, and an error of 10 kJ/mol changes one 8-fold at 300 °C. The methods share their entropies, whose error can be tenfold too, and isn't in the spread.", "200 °C": {"log10_of_the_rate_per_s": {"ωB97M-V": -11.4, "PBE0-D3(BJ)": -9.3, "r²SCAN-D4": -7.4, "ωB97M(2)": -11.9, "CCSD(T)": -11.5}, "spread_across_methods_in_powers_of_ten": 4.6, "in_ωB97M-V": {"set_by": "the products' parting", "ΔH_kJ_per_mol": 292, "log10_of_the_prefactor_of_exp(−ΔH/RT)_per_s": 20.8}}, "300 °C": {"log10_of_the_rate_per_s": {"ωB97M-V": -5.8, "PBE0-D3(BJ)": -4.1, "r²SCAN-D4": -2.5, "ωB97M(2)": -6.2, "CCSD(T)": -5.9}, "spread_across_methods_in_powers_of_ten": 3.8, "in_ωB97M-V": {"set_by": "the products' parting", "ΔH_kJ_per_mol": 291, "log10_of_the_prefactor_of_exp(−ΔH/RT)_per_s": 20.7}}, "400 °C": {"log10_of_the_rate_per_s": {"ωB97M-V": -1.9, "PBE0-D3(BJ)": -0.4, "r²SCAN-D4": 0.9, "ωB97M(2)": -2.3, "CCSD(T)": -2.0}, "spread_across_methods_in_powers_of_ten": 3.2, "in_ωB97M-V": {"set_by": "the products' parting", "ΔH_kJ_per_mol": 290, "log10_of_the_prefactor_of_exp(−ΔH/RT)_per_s": 20.6}}}, "species": [{"species": "P(NMe2)3", "name": "tris(dimethylamino)phosphine", "formula": "C6H18N3P", "spin": "singlet", "starts_relaxed": {"by the learned potential": 32, "by DFT, until clearly higher": 1}, "in_PBE0-D3(BJ)": {"bonds_to_the_centre": [{"ligand": "NMe2", "count": 1, "distances_Å": {"P–N": 1.734}, "bond_order": 0.83, "relaxed_force_constant_N_per_m": 336, "ligand's_intrinsic_charge_e": -0.31}, {"ligand": "NMe2", "count": 2, "distances_Å": {"P–N": 1.694}, "bond_order": 0.91, "relaxed_force_constant_N_per_m": 362, "ligand's_intrinsic_charge_e": -0.3}], "angles_degrees": {"N–P–N": [97, 98, 111]}, "centre's_charge_e": {"intrinsic": 0.92, "Bader": 2.1}, "dipole_moment_D": 1.17, "highest_filled_level_eV": -5.7, "orbital_gap_eV": 5.45, "zero_point_energy_kJ_per_mol": 655.1, "entropy_at_298_K_J_per_mol_K": 480, "strongest_harmonic_infrared_bands_[cm⁻¹,km/mol]": [[984, 192], [992, 196], [2970, 227], [2983, 168], [3033, 197]], "atoms_Å": "P 0.000 0.000 0.000; C -2.068 -1.007 1.376; N -1.380 0.220 1.026; C -1.124 1.013 2.213; H -2.280 -1.593 0.484; H -3.016 -0.761 1.862; H -1.489 -1.636 2.069; H -0.497 0.486 2.948; H -2.075 1.253 2.696; H -0.627 1.944 1.949; C -2.035 -0.252 -1.886; N -0.806 -0.727 -1.301; C -0.034 -1.582 -2.165; H -1.858 0.370 -2.774; H -2.591 0.333 -1.155; H -2.660 -1.098 -2.193; H -0.605 -2.479 -2.433; H 0.255 -1.081 -3.100; H 0.877 -1.896 -1.653; C 1.641 2.005 -0.688; N 0.298 1.637 -0.322; C -0.703 2.601 -0.706; H 1.757 2.140 -1.773; H 1.929 2.946 -0.204; H 2.335 1.228 -0.366; H -1.680 2.285 -0.343; H -0.757 2.730 -1.796; H -0.475 3.579 -0.268"}}, {"species": "P(NMe2)2", "name": "bis(dimethylamido)phosphorus", "formula": "C4H12N2P", "spin": "doublet", "⟨S²⟩_in_ωB97M-V": 0.753, "starts_relaxed": {"by the learned potential": 32, "by DFT, until clearly higher": 1}, "in_PBE0-D3(BJ)": {"bonds_to_the_centre": [{"ligand": "NMe2", "count": 2, "distances_Å": {"P–N": 1.698}, "bond_order": 1.02, "relaxed_force_constant_N_per_m": 378, "ligand's_intrinsic_charge_e": -0.24}], "angles_degrees": {"N–P–N": [99]}, "centre's_charge_e": {"intrinsic": 0.49, "Bader": 1.34}, "centre's_intrinsic_spin_population": 0.75, "dipole_moment_D": 1.64, "highest_filled_level_eV": -4.33, "orbital_gap_eV": 3.02, "zero_point_energy_kJ_per_mol": 433.4, "entropy_at_298_K_J_per_mol_K": 413, "strongest_harmonic_infrared_bands_[cm⁻¹,km/mol]": [[680, 64], [991, 243], [1305, 62], [2989, 411], [3045, 161]], "atoms_Å": "P 0.000 0.000 0.000; C 0.658 2.640 -0.457; N 1.046 1.337 0.025; C 2.461 1.073 -0.057; H 0.967 2.794 -1.500; H -0.424 2.749 -0.398; H 1.119 3.428 0.150; H 2.669 0.059 0.287; H 3.018 1.769 0.579; H 2.843 1.176 -1.082; C -1.274 1.412 1.999; N -1.356 0.696 0.749; C -2.637 0.086 0.498; H -1.981 2.248 2.010; H -0.269 1.809 2.133; H -1.508 0.761 2.853; H -2.607 -0.467 -0.442; H -3.416 0.852 0.417; H -2.931 -0.607 1.299"}}, {"species": "NMe2", "name": "dimethylaminyl radical", "formula": "C2H6N", "smiles": "C[N]C", "spin": "doublet", "⟨S²⟩_in_ωB97M-V": 0.754}], "run_times": ["search over shapes, conformers and spins, with the learned potential OrbMol-v2, 3 runs (9 to 28 atoms): 11 to 97 s each on 4 vCPUs (AMD EPYC).", "PBE0-D3(BJ) relaxations and vibrations, in the DFT code (28 atoms): 115 s on 16 vCPUs (AMD EPYC).", "single points in four functionals, with PBE0's charges and bond orders, in the DFT code (28 atoms): 91 s on 16 vCPUs (AMD EPYC).", "PBE0-D3(BJ) relaxations and vibrations, in the DFT code (19 atoms): 108 s on 8 vCPUs (AMD EPYC).", "single points in four functionals, with PBE0's charges and bond orders, in the DFT code (19 atoms): 79 s on 8 vCPUs (AMD EPYC).", "PBE0-D3(BJ) relaxations and vibrations, in the DFT code (9 atoms): 16 s on 4 vCPUs (AMD EPYC).", "single points in four functionals, with PBE0's charges and bond orders, in the DFT code (9 atoms): 31 s on 4 vCPUs (AMD EPYC).", "CCSD(T) in a triple-zeta basis, and MP2 in a quadruple-zeta one, in the DFT code (28 atoms): 28 s on one H200.", "CCSD(T) in a triple-zeta basis, and MP2 in a quadruple-zeta one, in the DFT code, in which at least one calculation stopped for want of memory (19 atoms): 74 s on 16 vCPUs (AMD EPYC).", "CCSD(T) in a triple-zeta basis, and MP2 in a quadruple-zeta one, in the DFT code (19 atoms): 662 s on 32 vCPUs (AMD EPYC).", "CCSD(T) in a triple-zeta basis, and MP2 in a quadruple-zeta one, in the DFT code (9 atoms): 28 s on 8 vCPUs (AMD EPYC).", "PBE0-D3(BJ) single points of the two unrelaxed fragments, in the DFT code (19 atoms): 7 s on 8 vCPUs (AMD EPYC)."]}